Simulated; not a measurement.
{"material": "amorphous SiO₂/largely crystalline HfO₂ with an oxide layer of 75% La and 25% P", "family": "dipole layers between amorphous silica and largely crystalline hafnia", "design": {"dopant": "La", "codopant": "P", "share": 25}, "added_cations_1e14_per_cm2": {"La": 5.44, "P": 1.81}, "method": "Learned potentials made this structure. NEP89 quenched the two films, and PET-MAD relaxed them, and then, with every mass set to 25 u, melted the middle of the stack at 5000 K, held it at 3200 K for 4.5 ps, cooled it to 1400 K in 9 ps and then to 100 K, and relaxed it. r²SCAN at 500 eV (PAW, Γ point, dipole correction) then relaxed it for up to 12 steps, towards 0.12 eV/Å. Atoms tagged 0 stayed where the potentials put them, and those tagged 2 moved as one body. The undoped stacks' and crystalline oxides' values were calculated beforehand in the DFT code, with the same PAW files. A threshold shift is the vacuum step of a blank, which is the same stack with a layer of HfO₂, less this stack's. In trials with P alone, no chain of bonds joined the silica to the hafnia in 3 of 16 cells. The shift of such a cell is that of two separate faces with the oxide between them, and not of a bonded gate stack.", "check_against_measurements": "This method missed its check: for six elements, differences between mean shifts were 0.32 V off, where 0.25 was allowed and predicting no change gives 0.44. That supports a large change's direction, and not its size. The other quantities are unchecked. No measured shift was compared for P.", "limits": "There is no silicon channel, gate metal or fixed charge, and the layer was put at the interface by hand. The potentials have no explicit long-range electrostatics. PET-MAD's energies favour large dipoles more than r²SCAN's do, so it probably exaggerates differences between layers. The slab's free faces can set its gap. The melt's height is fixed by an assumed volume for each oxide, which the added thickness mostly repeats.", "note": "This is one small glass. Its step scatters from glass to glass by 0.6 to 1.2 V, depending on the layer, so only the mean of many is a prediction. A state's shares are as the DFT code divides it among the atoms, and another division would give other shares.", "zero_of_the_shifts": "The blank only adds HfO₂ to HfO₂, which should shift nothing, yet its vacuum step lies 0.26 ± 0.05 V from that of the stack with no layer, for an unknown cause. So the zero of these shifts is unsure by about that much, and those from the blank were mostly more negative than the measured ones.", "threshold_shift_of_all_cells_V": {"mean": -0.515, "standard_error": 0.074, "cells": 128, "mean_from_the_stack_with_no_layer": -0.25}, "r2SCAN": {"vacuum_step_hafnia_less_silica_eV": 0.519, "slab_gap_eV": 3.554, "highest_filled_state_shares": {"O": 0.96, "Si": 0.0, "Hf": 0.04, "La": 0.0, "P": 0.0}, "lowest_empty_state_shares": {"O": 0.57, "Si": 0.14, "Hf": 0.0, "La": 0.28, "P": 0.0}, "threshold_shift_V": -1.915, "largest_force_left_eV_per_angstrom": 0.104, "dopants": {"La": {"effective_coordination_number": 4.7, "oxygen_bond_angstrom": 2.38, "share_of_its_oxygens_on_Si": 0.17, "share_of_its_oxygens_on_Hf": 0.62}, "P": {"effective_coordination_number": 3.97, "oxygen_bond_angstrom": 1.543, "share_of_its_oxygens_on_Si": 0.0, "share_of_its_oxygens_on_Hf": 0.5}}, "Si_O_Si_bridges": 46, "oxygens_on_one_Si": 4, "O_O_bonds": 0}, "structure_from_the_learned_potentials": {"cell_angstrom": [10.5, 10.5, 30.0], "elements": "O O Si O Si O O O O O Si Si O O O O O O O Si O O Si O O O O O Si O O O O Si O Si O Si O O Si O O O Si O O O Si O Si Si Si Si Si O O O O O O O O O Si Si Si Si O Si O Si O O O Hf O O O O O O O Hf Hf O O O O O Hf Hf O O O O O O Hf Hf O O Hf O Hf O O Hf Hf O Hf Hf O O Hf O Hf O O Hf O O O O O O Hf O Hf O O Hf O O O Hf O Hf Hf O O Hf Hf O La O O O O O La La P O O La O O O O O La O La P O", "tags": "1110110010000111110001001100101010111010100110110100000000110000011111112122121211122221112122111121111112211221122212222121222211221112112221121111111111111111111111", "positions_angstrom": [[1.751, 3.493, 12.199], [10.117, 3.91, 9.196], [1.185, 0.643, 9.354], [2.556, 7.418, 8.854], [9.368, 2.462, 9.193], [7.004, 5.202, 17.114], [2.048, 0.667, 8.027], [3.734, 3.728, 6.093], [1.326, 9.63, 9.969], [0.396, 8.59, 7.809], [4.088, 7.032, 8.504], [5.14, 9.681, 6.974], [4.251, 5.845, 7.416], [1.807, 1.043, 13.264], [4.501, 7.721, 12.021], [7.71, 3.686, 12.708], [0.197, 7.303, 10.109], [1.196, 6.052, 12.117], [7.866, 5.01, 7.704], [4.957, 4.532, 6.778], [5.914, 10.472, 8.176], [8.077, 10.426, 9.896], [1.022, 4.642, 8.667], [4.654, 8.32, 7.714], [6.307, 1.533, 10.961], [6.214, 8.883, 10.359], [7.579, 8.41, 8.005], [7.849, 2.363, 8.444], [7.565, 2.269, 13.57], [9.134, 9.117, 5.932], [8.213, 2.296, 15.011], [1.551, 3.405, 7.755], [7.235, 4.298, 10.084], [1.189, 8.236, 9.157], [4.882, 10.259, 12.322], [10.267, 6.816, 11.624], [6.675, 8.618, 13.176], [7.139, 3.821, 8.524], [3.687, 5.267, 11.872], [9.204, 5.132, 5.561], [2.151, 4.881, 11.519], [6.347, 9.361, 5.899], [3.873, 10.435, 6.301], [1.994, 4.936, 9.897], [5.708, 8.88, 11.929], [7.524, 7.031, 5.818], [6.339, 5.808, 11.949], [10.266, 1.194, 8.779], [2.306, 0.413, 6.443], [1.705, 1.565, 10.546], [7.704, 5.474, 6.156], [7.001, 9.549, 8.999], [0.225, 5.644, 5.949], [2.143, 3.384, 6.213], [7.676, 8.526, 6.38], [5.615, 3.677, 7.995], [6.231, 4.824, 5.749], [2.024, 1.841, 5.71], [4.868, 6.454, 9.791], [8.978, 2.224, 10.738], [0.423, 7.21, 5.493], [0.58, 5.734, 7.543], [1.295, 9.807, 5.778], [1.266, 4.502, 5.384], [0.193, 8.676, 6.218], [4.87, 6.254, 11.391], [7.624, 4.83, 11.549], [7.887, 1.08, 11.053], [8.967, 5.781, 11.602], [5.231, 1.35, 12.165], [3.872, 2.115, 11.876], [2.25, 1.936, 12.028], [9.126, 6.938, 22.781], [8.31, 3.201, 18.453], [7.376, 9.691, 24.554], [5.629, 8.402, 24.175], [3.918, 6.354, 20.994], [2.13, 4.418, 22.591], [5.068, 1.508, 18.84], [3.88, 2.008, 24.613], [8.134, 0.975, 12.668], [3.781, 8.84, 20.738], [8.908, 0.816, 18.893], [9.132, 3.16, 24.179], [0.378, 0.574, 23.08], [5.634, 4.41, 22.594], [0.382, 2.008, 24.608], [2.131, 6.314, 18.849], [0.315, 0.9, 20.925], [7.2, 0.045, 16.885], [9.127, 8.403, 24.173], [9.286, 7.219, 20.436], [3.873, 9.692, 24.549], [7.377, 7.251, 24.601], [7.487, 3.569, 20.75], [5.856, 7.019, 18.81], [5.428, 3.974, 19.355], [3.071, 2.187, 16.418], [7.378, 5.819, 23.075], [6.845, 8.82, 18.048], [5.983, 9.433, 19.751], [1.59, 6.644, 15.535], [5.477, 7.647, 20.7], [0.208, 3.286, 20.218], [0.744, 4.891, 19.12], [3.875, 7.253, 24.601], [3.878, 4.448, 24.546], [1.94, 2.111, 20.546], [2.201, 7.542, 20.448], [0.374, 9.694, 24.545], [3.876, 5.821, 23.075], [8.335, 1.703, 17.068], [7.271, 1.082, 21.0], [7.382, 2.006, 24.616], [3.879, 0.574, 23.087], [0.38, 4.449, 24.542], [3.995, 10.201, 19.226], [5.632, 9.661, 22.596], [2.129, 6.941, 22.777], [5.632, 3.156, 24.181], [2.131, 1.688, 22.792], [0.376, 8.486, 20.432], [5.628, 6.935, 22.784], [0.535, 6.034, 20.921], [2.126, 9.664, 22.591], [9.13, 4.413, 22.591], [2.131, 3.16, 24.177], [5.631, 1.685, 22.799], [4.065, 3.018, 17.893], [2.267, 0.879, 19.039], [9.129, 1.689, 22.795], [7.38, 0.572, 23.088], [3.889, 1.334, 21.041], [2.467, 8.784, 18.644], [9.266, 5.683, 19.142], [2.127, 8.405, 24.17], [6.533, 8.055, 16.086], [5.754, 2.364, 20.642], [0.377, 5.823, 23.069], [7.383, 4.447, 24.549], [9.122, 9.664, 22.594], [8.95, 2.156, 20.348], [7.252, 4.906, 19.195], [0.378, 7.253, 24.597], [0.283, 10.043, 18.704], [10.218, 1.191, 16.661], [8.621, 8.371, 18.897], [3.508, 8.646, 15.024], [4.732, 9.444, 17.467], [10.178, 7.919, 12.765], [7.576, 6.807, 14.58], [1.965, 8.106, 13.644], [5.89, 4.519, 16.296], [5.933, 1.842, 13.573], [0.608, 4.819, 17.061], [1.172, 2.286, 15.298], [4.462, 4.908, 16.86], [9.609, 6.322, 15.616], [2.514, 3.567, 19.152], [6.036, 5.005, 14.861], [7.342, 6.442, 20.905], [5.429, 10.015, 15.294], [0.574, 4.489, 14.641], [3.569, 7.287, 17.15], [0.436, 5.573, 15.702], [5.916, 2.998, 16.57]]}, "structure_after_r2SCAN": {"cell_angstrom": [10.5, 10.5, 30.0], "elements": "O O Si O Si O O O O O Si Si O O O O O O O Si O O Si O O O O O Si O O O O Si O Si O Si O O Si O O O Si O O O Si O Si Si Si Si Si O O O O O O O O O Si Si Si Si O Si O Si O O O Hf O O O O O O O Hf Hf O O O O O Hf Hf O O O O O O Hf Hf O O Hf O Hf O O Hf Hf O Hf Hf O O Hf O Hf O O Hf O O O O O O Hf O Hf O O Hf O O O Hf O Hf Hf O O Hf Hf O La O O O O O La La P O O La O O O O O La O La P O", "tags": "1110110010000111110001001100101010111010100110110100000000110000011111112122121211122221112122111121111112211221122212222121222211221112112221121111111111111111111111", "positions_angstrom": [[1.731, 3.575, 12.213], [10.115, 3.896, 9.162], [1.128, 0.651, 9.316], [2.556, 7.418, 8.854], [9.377, 2.448, 9.158], [6.79, 5.624, 16.704], [2.048, 0.667, 8.027], [3.734, 3.728, 6.093], [1.323, 9.649, 9.961], [0.396, 8.59, 7.809], [4.088, 7.032, 8.504], [5.14, 9.681, 6.974], [4.251, 5.845, 7.416], [1.809, 1.075, 13.114], [4.446, 7.818, 11.947], [7.669, 3.781, 12.535], [0.174, 7.309, 10.033], [1.212, 6.189, 12.038], [7.866, 5.01, 7.704], [4.957, 4.532, 6.778], [5.914, 10.472, 8.176], [8.087, 10.394, 9.898], [1.022, 4.642, 8.667], [4.654, 8.32, 7.714], [6.306, 1.588, 10.767], [6.152, 8.891, 10.272], [7.579, 8.41, 8.005], [7.849, 2.363, 8.444], [7.428, 2.419, 13.39], [9.134, 9.117, 5.932], [8.056, 2.578, 14.81], [1.551, 3.405, 7.755], [7.208, 4.356, 10.04], [1.189, 8.236, 9.157], [4.76, 10.385, 12.076], [10.257, 6.881, 11.57], [6.627, 8.871, 13.027], [7.139, 3.821, 8.524], [3.697, 5.314, 11.852], [9.204, 5.132, 5.561], [2.146, 4.978, 11.528], [6.347, 9.361, 5.899], [3.873, 10.435, 6.301], [1.986, 4.933, 9.896], [5.62, 8.995, 11.819], [7.524, 7.031, 5.818], [6.363, 5.978, 11.858], [10.222, 1.161, 8.671], [2.306, 0.413, 6.443], [1.538, 1.668, 10.468], [7.704, 5.474, 6.156], [7.001, 9.549, 8.999], [0.225, 5.644, 5.949], [2.143, 3.384, 6.213], [7.676, 8.526, 6.38], [5.615, 3.677, 7.995], [6.231, 4.824, 5.749], [2.024, 1.841, 5.71], [4.864, 6.461, 9.776], [9.023, 2.179, 10.702], [0.423, 7.21, 5.493], [0.58, 5.734, 7.543], [1.295, 9.807, 5.778], [1.266, 4.502, 5.384], [0.193, 8.676, 6.218], [4.851, 6.336, 11.384], [7.607, 4.971, 11.462], [7.866, 1.096, 10.994], [8.979, 5.848, 11.495], [5.154, 1.462, 11.901], [3.796, 2.215, 11.561], [2.204, 2.024, 11.903], [8.859, 7.427, 22.405], [8.109, 3.659, 18.12], [7.109, 10.18, 24.179], [5.362, 8.891, 23.799], [3.658, 6.802, 20.616], [1.864, 4.907, 22.215], [4.815, 1.977, 18.496], [3.613, 2.497, 24.238], [8.012, 1.054, 12.615], [3.522, 9.295, 20.412], [8.66, 1.244, 18.622], [8.866, 3.648, 23.803], [0.111, 1.063, 22.705], [5.367, 4.899, 22.218], [0.115, 2.497, 24.232], [1.885, 6.766, 18.478], [0.057, 1.385, 20.569], [6.985, 0.464, 16.592], [8.86, 8.892, 23.798], [9.045, 7.666, 20.068], [3.607, 10.181, 24.173], [7.111, 7.739, 24.226], [7.24, 4.06, 20.391], [5.579, 7.488, 18.449], [5.205, 4.448, 18.957], [2.837, 2.668, 16.062], [7.111, 6.308, 22.699], [6.618, 9.289, 17.775], [5.739, 9.89, 19.455], [1.475, 7.008, 15.196], [5.212, 8.102, 20.359], [-0.031, 3.753, 19.856], [0.51, 5.346, 18.761], [3.608, 7.741, 24.225], [3.611, 4.936, 24.171], [1.689, 2.577, 20.191], [1.95, 7.998, 20.089], [0.107, 10.182, 24.17], [3.61, 6.31, 22.699], [8.135, 2.1, 16.838], [6.998, 1.577, 20.63], [7.115, 2.495, 24.24], [3.612, 1.063, 22.711], [0.113, 4.938, 24.166], [3.732, 10.664, 18.911], [5.365, 10.15, 22.22], [1.862, 7.429, 22.401], [5.366, 3.645, 23.806], [1.864, 2.177, 22.417], [0.127, 8.936, 20.112], [5.361, 7.423, 22.409], [0.286, 6.487, 20.543], [1.859, 10.153, 22.215], [8.864, 4.902, 22.216], [1.864, 3.649, 23.801], [5.364, 2.174, 22.424], [3.827, 3.484, 17.562], [2.013, 1.342, 18.69], [8.862, 2.178, 22.419], [7.113, 1.06, 22.712], [3.635, 1.782, 20.669], [2.229, 9.243, 18.313], [9.038, 6.152, 18.74], [1.86, 8.893, 23.794], [6.31, 8.453, 15.863], [5.502, 2.854, 20.292], [0.11, 6.312, 22.693], [7.116, 4.936, 24.174], [8.855, 10.152, 22.219], [8.718, 2.626, 20.046], [7.034, 5.358, 18.833], [0.112, 7.742, 24.221], [0.059, 10.486, 18.388], [10.039, 1.606, 16.403], [8.409, 8.831, 18.55], [3.387, 9.01, 14.763], [4.506, 9.914, 17.17], [10.094, 8.067, 12.6], [7.442, 7.119, 14.511], [1.828, 8.662, 13.385], [5.688, 4.87, 15.915], [5.791, 2.021, 13.315], [0.501, 5.148, 16.688], [0.924, 2.755, 15.026], [4.268, 5.301, 16.444], [9.515, 6.845, 15.498], [2.294, 4.024, 18.819], [5.867, 5.293, 14.468], [7.094, 6.903, 20.517], [5.258, 10.412, 15.041], [0.23, 4.964, 14.291], [3.441, 7.694, 16.866], [0.284, 6.01, 15.396], [5.734, 3.371, 16.246]]}, "run_times": ["melt and quench of 2 cells with the learned potential PET-MAD, 64 runs (166 atoms): 2,518 to 6,995 s each on 4 vCPUs (AMD EPYC, Intel Xeon).", "r²SCAN relaxation, 128 runs (166 atoms): 120 to 967 s each on 16 vCPUs (AMD EPYC, Intel Xeon).", "HSE06 single point, 4 runs (166 atoms): 465 to 1,938 s each on 16 vCPUs (AMD EPYC, Intel Xeon)."]}